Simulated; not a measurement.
{"formula": "Tl2Sn3S6", "space_group": "C2/m", "property": "relaxed structure and formation energy", "method": {"name": "r²SCAN+rVV10", "program": "our DFT code"}, "notes": ["A learned potential took the relaxation's first steps, and DFT finished it. No distortion of lower symmetry was looked for, except any that an order of spins or orbitals brings, so the crystal may be unstable against one.", "The values with spin–orbit coupling rest on a further run, with no atom moved. All the others leave it out. In our tests on six compounds, our DFT code and VASP differed by 0.01 eV per atom on average in the coupling's effect on the formation energy.", "The hull is built from a list of measured and predicted phases of these elements, in the same method. Most of those were relaxed by a learned potential and then loosely by DFT, which in a few left the potential's cell as it was.", "Without spin–orbit coupling, which lowers free atoms of Tl, Pb, Bi and Po, the cohesive energy is too high.", "The states at the Fermi level are averaged over about 0.1 eV.", "A label such as Sn1 counts that element's sites, in the structure's order.", "The formation energy is relative to hcp Tl, grey Sn and orthorhombic S₈.", "Our list of phases has no other structure of this formula, so none was compared."], "values": {"formation_energy_eV_per_atom": -0.456, "energy_above_hull_meV_per_atom": 65, "cohesive_energy_eV_per_atom": 3.51, "band_gap_eV": 0.0, "states_at_fermi_level_per_eV_per_atom": 0.52, "unenhanced_sommerfeld_coefficient_mJ_per_K2_per_mol_of_atoms": 1.23, "density_g_per_cm3": 5.62, "volume_Å3_per_atom": 25.71, "magnetic_order": "none", "formation_energy_with_spin_orbit_eV_per_atom": -0.426, "band_gap_with_spin_orbit_eV": 0.0, "states_at_fermi_level_with_spin_orbit_per_eV_per_atom": 0.51, "dimensions_of_bonding": 3, "is_polar": false, "nearest_neighbours_Å": {"Sn–S": 2.58, "Tl–S": 3.13}, "neighbours": {"Tl": "6 S (2 at 3.13, 2 at 3.18 and 2 at 3.19 Å) and 2 Tl at 3.76 Å", "Sn1": "6 S (4 at 2.58 and 2 at 2.60 Å) [SnS₆ octahedron]", "Sn2": "6 S (2 at 2.67, 2 at 2.70 and 2 at 2.71 Å) [SnS₆ octahedron, angles 85 to 93°]", "S1": "3 Sn (1 at 2.60 and 2 at 2.70 Å) and 2 Tl at 3.13 Å", "S2": "3 Sn (1 at 2.58, 1 at 2.67 and 1 at 2.71 Å) and 2 Tl at 3.18 and 3.19 Å"}, "shortest_distances_of_other_pairs_Å": {"Sn–Sn": 3.77}, "lowest_mixture_of_other_formulas": [{"formula": "Tl2SnS3", "space_group": "Pnma", "share_of_atoms": 0.545, "formation_energy_eV_per_atom": -0.519, "structure_is_from": "our own calculations"}, {"formula": "Sn2S3", "space_group": "Pnma", "share_of_atoms": 0.455, "formation_energy_eV_per_atom": -0.523, "structure_is_from": "the Materials Project"}], "energy_above_that_mixture_meV_per_atom": 65}, "structure": {"cell": {"a": 6.538, "b": 11.477, "c": 7.898, "beta": 107.35}, "sites": [["Tl", "4g", 0, 0.1695, 0], ["Sn", "2c", 0, 0, 0.5], ["Sn", "4h", 0, 0.3319, 0.5], ["S", "4i", 0.2523, 0, 0.3007], ["S", "8j", 0.2332, 0.1584, 0.6988]], "relaxed_in": "r²SCAN+rVV10", "before_relaxation": {"source": "a calculated one from the Alexandria database", "space_group": "C2/m", "cell": {"a": 6.734, "b": 11.561, "c": 7.982, "beta": 106.72}, "sites": [["Tl", "4g", 0, 0.1711, 0], ["Sn", "2c", 0, 0, 0.5], ["Sn", "4h", 0, 0.3322, 0.5], ["S", "4i", 0.247, 0, 0.3012], ["S", "8j", 0.227, 0.1591, 0.6955]]}}, "notes_on_the_results": {"notes": ["Through its 6 S, Tl shares edges with 3 Tl and 6 Sn, and corners with 6 Sn. Through its 6 S, each Sn shares edges with 4 Tl and 6 Sn, and corners with 4 Tl.", "The Tl₂SnS₃ in the mixture lies 18 meV per atom below a measured form, which is in space group C2/m (COD 1540278).", "The relaxed crystal is itself among the listed phases, one from Alexandria.", "No lower state came from starting with parallel or opposed spins."], "on_the_method": {"known_error": "On compounds with a large volume per atom in our tests, it missed measured formation enthalpies by 0.06 eV per atom and volumes by 1.7% on average. Its competing phases and elements may have used any of our builds. Put on one zero, their energies agreed within 0.13 meV per atom in nine of ten, but about one magnetic run in fifty ended in another state."}}, "run_times": {"relaxation_and_ground_state": ["The learned potential PET-MAD, first guess at the structure, which DFT may not use (11 atoms): 12 s on 4 vCPUs (AMD EPYC).", "Our DFT code, r²SCAN+rVV10 single point, 3 runs (11 atoms): from 7 s (108 k-points, light settings) to 27 s (32 k-points, spin-polarised) on 4 vCPUs, summing to 54 s.", "Our DFT code, r²SCAN+rVV10 single point, 9 runs (light settings): from 5 s (11 atoms, 108 k-points, spin-polarised) to 27 s (22 atoms, 72 k-points, spin-polarised) on 16 vCPUs, summing to 1.9 min.", "Our DFT code, r²SCAN+rVV10 relaxation, 2 runs (11 atoms): 34 s (180 k-points, 9 steps) and 34 s (384 k-points, 5 steps) on 16 vCPUs (Intel Xeon).", "Our DFT code, r²SCAN+rVV10 single point with band energies (11 atoms, 180 k-points, bands at 227 k-points): 18 s on 16 vCPUs (Intel Xeon).", "Our DFT code, r²SCAN+rVV10 single point with density of states (11 atoms, 80 k-points, 640-point k-mesh for the density of states): 12 s on 16 vCPUs (Intel Xeon).", "Our DFT code, r²SCAN+rVV10+SOC single point with density of states (11 atoms, 80 k-points, 640-point k-mesh for the density of states): 50 s on 16 vCPUs (Intel Xeon).", "Together these used 74 vCPU-minutes."]}}